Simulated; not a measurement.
{"material": "amorphous Mg₀.₈Al₀.₂O₀.₆₇N₀.₂₉ on GaN", "family": "amorphous insulators on GaN and silicon carbide", "design": {"channel": "GaN", "host": "Mg", "guest": "Al", "share": 0.2, "nitrogen": 0.3}, "what": "one cell of amorphous Mg₀.₈Al₀.₂O₀.₆₇N₀.₂₉", "formula": "Al14Mg56N20O47", "method": "Quenched from the melt with the learned potential PET-MAD, which also gave the vibrations, and relaxed with its cell in r²SCAN (our DFT code). The gap with vibrations is from one snapshot, so its difference from the gap at rest is noisy. A gap is at Γ. It passes over one filled level for every 20 anions, and up to as many empty ones that are spread over fewer than ten atoms. The optical permittivity is from r²SCAN in VASP.", "check_against_measurements": {"summary": "Barriers for holes were compared with 18 photoemission values from three groups, mostly of simple oxides on GaN. A change of insulator within one group's values was 0.63 eV off, against 1.03 eV for predicting no change, but among the metal oxides alone it was hardly better than predicting no change. Barriers for electrons failed the same check (1.6 eV off, no better than no change), and oxynitrides, the interface's own dipole and the other properties are unchecked.", "properties": {"barrier for holes": {"bar": "missed, with an error in a change of 0.63 eV, where 0.5 was allowed and predicting no change gives 1.03", "least_change_taken_as_resolved": "0.65 eV"}}, "failed": {"barrier for electrons": "an error in a change of 1.63 eV, against a bar of 0.50 and 1.60 for predicting no change"}}, "known_limit": "Against 12 measured cases on GaN and SiC, ten of this method's conduction edges were within about 0.8 eV, as often high as low. MgO's was about 3 eV too low, and that of an oxide of Al and Ti 1.5 eV too high. So a change in the barrier for electrons between insulators was no better than predicting none.", "caveats": ["By our own rule, a cell is partly crystallised if its cations' strongest Bragg peak is over half a perfect crystal's. Glassy ones have 0.15 to 0.4 of it, and some lie between.", "The hybrid's gaps of these glasses can miss those of real films by about 2 eV either way. Silica's is 9.9 eV against a measured 8.9 (Afanas'ev and Stesmans, 2000), and MgO's barriers on GaN are 2.3 eV for holes and 0.1 for electrons, against a measured 1.2 and 2.8 (Supardan and colleagues, 2019)."], "quench_ps": 13.8, "partly_crystallised": false, "density_g_cm3": 2.915, "optical_permittivity_zz": 3.448, "gap_ev": {"r2scan": 2.42, "hse06": 3.172, "dielectric_dependent_pbe0": 4.219, "dielectric_dependent_pbe0_with_vibrations": 3.871}, "cations": {"Al": {"anions_around": 4.0, "median_bond_angstrom": 1.833}, "Mg": {"anions_around": 4.357, "median_bond_angstrom": 2.052}}, "largest_force_left_ev_angstrom": 0.053, "structure_from_learned_potential": {"lattice_angstrom": [[11.644, 0.0, 0.0], [0.0, 11.644, 0.0], [0.0, 0.0, 11.644]], "sites_fractional": [["Mg", 0.3081, 0.3614, 0.5297], ["Mg", 0.7897, 0.1173, 0.9784], ["Al", 0.541, 0.3218, 0.4116], ["N", 0.1485, 0.4022, 0.7757], ["Mg", 0.6607, 0.7285, 0.6855], ["Al", 0.2718, 0.3035, 0.7872], ["Mg", 0.4225, 0.1006, 0.3986], ["O", 0.7938, 0.7482, 0.3827], ["N", 0.4363, 1.0, 0.991], ["O", 0.2042, 0.6743, 0.7734], ["Mg", 0.9088, 0.5775, 0.699], ["N", 0.9913, 0.2033, 0.6878], ["O", 0.3532, 0.8867, 0.1885], ["Mg", 0.424, 0.2924, 0.2032], ["Mg", 0.3994, 0.8166, 0.5722], ["Mg", 0.9318, 0.2571, 0.3797], ["O", 0.3767, 0.3546, 0.8829], ["Al", 0.0868, 0.4522, 0.3958], ["Mg", 0.1461, 0.7136, 0.924], ["O", 0.6425, 0.8997, 0.6464], ["Mg", 0.0123, 0.9273, 0.9795], ["Al", 0.7298, 0.2383, 0.2466], ["N", 0.6645, 0.5927, 0.2507], ["Mg", 0.1888, 0.8457, 0.144], ["O", 0.1872, 0.0428, 0.5989], ["Mg", 0.3548, 0.2084, 0.9748], ["Mg", 0.0619, 0.2509, 0.8374], ["Al", 0.4193, 0.8572, 0.055], ["O", 0.4065, 0.6235, 0.3659], ["Mg", 0.0714, 0.6138, 0.1353], ["O", 0.7193, 0.9953, 0.4412], ["O", 0.3733, 0.8584, 0.7346], ["O", 0.0563, 0.3158, 0.9946], ["O", 0.0482, 0.7689, 0.0467], ["Mg", 0.718, 0.8689, 0.9514], ["O", 0.6108, 0.7774, 0.8466], ["N", 0.7198, 0.1003, 0.1667], ["O", 0.9318, 0.5899, 0.8661], ["Mg", 0.8407, 0.8433, 0.5249], ["Mg", 0.071, 0.6985, 0.5402], ["O", 0.5883, 0.4463, 0.4844], ["Mg", 0.7446, 0.0103, 0.721], ["O", 0.8425, 0.7231, 0.6506], ["Mg", 0.3641, 0.7158, 0.8258], ["O", 0.5465, 0.7359, 0.5248], ["N", 0.7698, 0.7842, 0.1118], ["Al", 0.1358, 0.1557, 0.495], ["Mg", 0.2139, 0.3942, 0.0883], ["O", 0.5317, 0.2125, 0.9878], ["O", 0.4188, 0.9322, 0.4481], ["Mg", 0.2869, 0.6272, 0.4902], ["Mg", 0.5783, 0.6404, 0.9297], ["O", 0.9677, 0.678, 0.257], ["O", 0.9319, 0.4468, 0.368], ["O", 0.4755, 0.0824, 0.7582], ["Mg", 0.83, 0.2648, 0.7375], ["Mg", 0.5556, 0.0935, 0.1175], ["Mg", 0.0657, 0.0443, 0.7224], ["O", 0.3418, 0.2569, 0.6575], ["Al", 0.1971, 0.5368, 0.703], ["Mg", 0.7278, 0.5026, 0.1157], ["Mg", 0.9292, 0.8306, 0.7552], ["O", 0.1705, 0.9893, 0.0565], ["Al", 0.6886, 0.139, 0.4882], ["O", 0.1033, 0.8994, 0.8134], ["N", 0.3354, 0.5177, 0.6192], ["O", 0.2158, 0.6854, 0.2023], ["Al", 0.9688, 0.4141, 0.2152], ["N", 0.1307, 0.322, 0.4771], ["O", 0.5864, 0.5748, 0.6946], ["Mg", 0.7121, 0.9612, 0.275], ["Mg", 0.2072, 0.832, 0.6956], ["O", 0.4515, 0.1232, 0.2384], ["Mg", 0.2188, 0.2689, 0.3017], ["Al", 0.5366, 0.0852, 0.8986], ["O", 0.0578, 0.5528, 0.6244], ["Mg", 0.4636, 0.4708, 0.7664], ["Al", 0.01, 0.9538, 0.3699], ["O", 0.5985, 0.3266, 0.2625], ["N", 0.2217, 0.1538, 0.8515], ["O", 0.7678, 0.2296, 0.3963], ["Mg", 0.238, 0.9455, 0.4499], ["O", 0.1444, 0.5904, 0.4144], ["N", 0.1262, 0.4274, 0.2422], ["O", 0.7506, 0.1539, 0.6272], ["O", 0.1701, 0.5564, 0.006], ["Mg", 0.6703, 0.4393, 0.6382], ["Mg", 0.8932, 0.7061, 0.9952], ["Mg", 0.4672, 0.4479, 0.9972], ["O", 0.5871, 0.338, 0.7442], ["N", 0.8902, 0.2725, 0.197], ["O", 0.4225, 0.5841, 0.9009], ["Mg", 0.311, 0.0552, 0.1676], ["Mg", 0.1227, 0.1531, 0.0404], ["Mg", 0.802, 0.4718, 0.8819], ["O", 0.9017, 0.9611, 0.6581], ["N", 0.3834, 0.4708, 0.1456], ["Mg", 0.6352, 0.6946, 0.3897], ["Mg", 0.5865, 0.9067, 0.4889], ["Mg", 0.0558, 0.4774, 0.916], ["Mg", 0.1146, 0.7404, 0.3333], ["O", 0.1403, 0.9073, 0.3046], ["O", 0.302, 0.7856, 0.9761], ["Mg", 0.3136, 0.095, 0.7027], ["Mg", 0.0463, 0.3637, 0.6334], ["Mg", 0.533, 0.9118, 0.774], ["Mg", 0.2622, 0.9769, 0.9167], ["O", 0.8981, 0.9353, 0.2639], ["O", 0.9985, 0.8302, 0.4613], ["Mg", 0.5099, 0.5118, 0.2672], ["O", 0.8767, 0.8493, 0.9046], ["Mg", 0.5142, 0.2163, 0.6605], ["O", 0.5891, 0.8298, 0.2897], ["Mg", 0.898, 0.0877, 0.1807], ["Mg", 0.2758, 0.5428, 0.2705], ["O", 0.2519, 0.122, 0.3959], ["Al", 0.8641, 0.787, 0.2408], ["Mg", 0.3265, 0.6207, 0.0543], ["Mg", 0.9061, 0.1038, 0.5728], ["N", 0.8147, 0.2862, 0.9161], ["N", 0.5413, 0.1865, 0.4909], ["Mg", 0.4194, 0.8036, 0.3165], ["O", 0.3878, 0.3457, 0.3729], ["N", 0.0018, 0.1005, 0.4258], ["Al", 0.9067, 0.3211, 0.0381], ["O", 0.9559, 0.084, 0.0237], ["Mg", 0.496, 0.5715, 0.5495], ["N", 0.231, 0.7839, 0.5305], ["Al", 0.6358, 0.7324, 0.1725], ["N", 0.6787, 0.0259, 0.882], ["N", 0.9068, 0.4861, 0.0879], ["N", 0.2645, 0.2263, 0.1278], ["Mg", 0.6389, 0.3172, 0.9055], ["O", 0.826, 0.4334, 0.7015], ["N", 0.643, 0.4834, 0.9674], ["O", 0.5166, 0.7392, 0.0753], ["Mg", 0.8356, 0.5853, 0.3319]]}, "structure_after_r2scan": {"lattice_angstrom": [[11.517, 0.02, -0.003], [0.02, 11.576, -0.067], [-0.003, -0.067, 11.839]], "sites_fractional": [["Mg", 0.3094, 0.3611, 0.5321], ["Mg", 0.7915, 0.1199, 0.9769], ["Al", 0.5398, 0.3248, 0.4122], ["N", 0.1481, 0.4025, 0.775], ["Mg", 0.6634, 0.7286, 0.6877], ["Al", 0.2726, 0.3033, 0.789], ["Mg", 0.423, 0.0992, 0.3978], ["O", 0.7886, 0.7475, 0.3838], ["N", 0.4419, 0.9965, 0.9864], ["O", 0.2042, 0.6716, 0.7776], ["Mg", 0.9131, 0.5785, 0.7026], ["N", 0.9887, 0.2024, 0.6904], ["O", 0.3521, 0.8885, 0.1851], ["Mg", 0.4251, 0.2916, 0.2035], ["Mg", 0.4005, 0.819, 0.575], ["Mg", 0.9284, 0.2561, 0.3775], ["O", 0.3789, 0.3531, 0.8834], ["Al", 0.0871, 0.4519, 0.3972], ["Mg", 0.1466, 0.709, 0.927], ["O", 0.6401, 0.8985, 0.6466], ["Mg", 0.0138, 0.9276, 0.9776], ["Al", 0.727, 0.2384, 0.2456], ["N", 0.6638, 0.5928, 0.247], ["Mg", 0.1864, 0.845, 0.1428], ["O", 0.1896, 0.0498, 0.594], ["Mg", 0.3534, 0.2073, 0.9766], ["Mg", 0.0603, 0.2502, 0.8376], ["Al", 0.4179, 0.8578, 0.0537], ["O", 0.4081, 0.628, 0.3605], ["Mg", 0.0668, 0.6122, 0.1337], ["O", 0.7157, 0.9965, 0.4407], ["O", 0.374, 0.8562, 0.7371], ["O", 0.0586, 0.316, 0.994], ["O", 0.0477, 0.7691, 0.0462], ["Mg", 0.7184, 0.8719, 0.9506], ["O", 0.6129, 0.7774, 0.8475], ["N", 0.7174, 0.1, 0.1651], ["O", 0.9333, 0.5885, 0.8686], ["Mg", 0.8421, 0.8397, 0.5251], ["Mg", 0.0724, 0.6989, 0.5369], ["O", 0.592, 0.4466, 0.488], ["Mg", 0.7434, 0.0115, 0.7167], ["O", 0.8452, 0.7231, 0.6526], ["Mg", 0.3654, 0.7145, 0.8283], ["O", 0.5463, 0.7332, 0.5266], ["N", 0.7682, 0.7827, 0.1102], ["Al", 0.1376, 0.1568, 0.4883], ["Mg", 0.2128, 0.3939, 0.0913], ["O", 0.5326, 0.2126, 0.9889], ["O", 0.4179, 0.9311, 0.4484], ["Mg", 0.2909, 0.6277, 0.4883], ["Mg", 0.5794, 0.6425, 0.9329], ["O", 0.9647, 0.6779, 0.2561], ["O", 0.9307, 0.4464, 0.3687], ["O", 0.4769, 0.0832, 0.7589], ["Mg", 0.8275, 0.2632, 0.7391], ["Mg", 0.5515, 0.0901, 0.1155], ["Mg", 0.068, 0.0452, 0.7177], ["O", 0.3427, 0.2587, 0.6602], ["Al", 0.1978, 0.5364, 0.7017], ["Mg", 0.7324, 0.5087, 0.1122], ["Mg", 0.9305, 0.8344, 0.7554], ["O", 0.1706, 0.9889, 0.0551], ["Al", 0.6857, 0.1409, 0.4868], ["O", 0.1025, 0.9018, 0.8102], ["N", 0.3373, 0.5197, 0.6192], ["O", 0.214, 0.6844, 0.201], ["Al", 0.9687, 0.4135, 0.2183], ["N", 0.1312, 0.3222, 0.4781], ["O", 0.5915, 0.5734, 0.6983], ["Mg", 0.7078, 0.9651, 0.2768], ["Mg", 0.2075, 0.8248, 0.6997], ["O", 0.4521, 0.1216, 0.2395], ["Mg", 0.2203, 0.2723, 0.3021], ["Al", 0.5391, 0.0865, 0.8974], ["O", 0.0596, 0.5546, 0.623], ["Mg", 0.4675, 0.4702, 0.7701], ["Al", 0.0081, 0.9535, 0.3684], ["O", 0.5956, 0.329, 0.2646], ["N", 0.2223, 0.1529, 0.8514], ["O", 0.7636, 0.2292, 0.3933], ["Mg", 0.2359, 0.943, 0.4539], ["O", 0.1455, 0.5909, 0.4137], ["N", 0.1271, 0.4252, 0.2458], ["O", 0.7483, 0.1552, 0.6238], ["O", 0.1706, 0.5552, 0.008], ["Mg", 0.6741, 0.4371, 0.6393], ["Mg", 0.8925, 0.7086, 0.9942], ["Mg", 0.467, 0.447, 0.9979], ["O", 0.5937, 0.3359, 0.746], ["N", 0.8892, 0.2728, 0.1967], ["O", 0.4237, 0.583, 0.9022], ["Mg", 0.3029, 0.0566, 0.1798], ["Mg", 0.1219, 0.1536, 0.0399], ["Mg", 0.802, 0.4712, 0.879], ["O", 0.9016, 0.9602, 0.6546], ["N", 0.383, 0.47, 0.1443], ["Mg", 0.6258, 0.6908, 0.3866], ["Mg", 0.5876, 0.9034, 0.4897], ["Mg", 0.0602, 0.476, 0.9145], ["Mg", 0.1108, 0.7385, 0.33], ["O", 0.141, 0.9071, 0.3047], ["O", 0.3008, 0.7854, 0.9753], ["Mg", 0.3141, 0.0961, 0.7026], ["Mg", 0.0447, 0.3615, 0.6343], ["Mg", 0.5337, 0.9117, 0.7763], ["Mg", 0.263, 0.977, 0.9161], ["O", 0.8952, 0.9352, 0.264], ["O", 0.998, 0.8286, 0.4565], ["Mg", 0.5109, 0.5095, 0.2615], ["O", 0.8778, 0.8493, 0.9033], ["Mg", 0.5166, 0.2159, 0.6609], ["O", 0.5865, 0.83, 0.2885], ["Mg", 0.8957, 0.0863, 0.1779], ["Mg", 0.2757, 0.543, 0.2702], ["O", 0.2512, 0.1211, 0.3881], ["Al", 0.8594, 0.7864, 0.2412], ["Mg", 0.3271, 0.6214, 0.0575], ["Mg", 0.9067, 0.1044, 0.5721], ["N", 0.8186, 0.2887, 0.9165], ["N", 0.5374, 0.1901, 0.4914], ["Mg", 0.4154, 0.8068, 0.3133], ["O", 0.3858, 0.3501, 0.3728], ["N", 0.0003, 0.1007, 0.4259], ["Al", 0.9084, 0.3248, 0.0397], ["O", 0.9556, 0.0834, 0.0243], ["Mg", 0.4998, 0.5702, 0.5581], ["N", 0.2319, 0.7838, 0.5359], ["Al", 0.6331, 0.7327, 0.1723], ["N", 0.6831, 0.0288, 0.8774], ["N", 0.9112, 0.4871, 0.0923], ["N", 0.2639, 0.2253, 0.129], ["Mg", 0.6401, 0.3168, 0.9067], ["O", 0.8312, 0.4323, 0.7017], ["N", 0.6449, 0.4843, 0.9678], ["O", 0.5138, 0.7378, 0.0753], ["Mg", 0.8328, 0.5852, 0.3313]]}, "run_times": ["r²SCAN and HSE06 on the channel's crystal in our DFT code (4 atoms): 11 s on 16 vCPUs (Intel Xeon).", "melt, quench and vibrations of the glass with PET-MAD, 6 runs (137 atoms): 3,003 to 3,242 s each on 4 vCPUs (AMD EPYC).", "r²SCAN relaxation of the glass in our DFT code, 6 runs (137 atoms): 147 to 644 s each on 16 vCPUs (Intel Xeon).", "levels of the glass in our DFT code, once with HSE06 and twice with dielectric-dependent PBE0, 6 runs (137 atoms): 400 to 563 s each on 16 vCPUs (Intel Xeon).", "melt and quench of the insulator on the channel with PET-MAD, 10 runs (321 atoms): 620 to 3,644 s each on 16 vCPUs (AMD EPYC, Intel Xeon).", "r²SCAN relaxation of the stack in our DFT code, 10 runs (411 atoms): 409 to 1,240 s each on 16 vCPUs (Intel Xeon)."]}